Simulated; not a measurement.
{"formula": "Nb3Al2", "space_group": "P4/mbm", "property": "plasma frequency and Fermi velocity", "method": {"name": "r²SCAN", "program": "The DFT code and BoltzTraP2 26.3.1", "known_error": "In our tests on 28 metals, its plasma frequencies missed the measured ones by 13% in the median and were mostly too high, most of all in the magnets Fe and FeSn, at 1.7 and 2.6 times the measured."}, "notes": ["BoltzTraP2 interpolated the bands from 130 irreducible k-points. The sums over the Fermi surface are at 300 K, without spin–orbit coupling. The plasma frequency is Drude's, unscreened. All electrons are taken to have one mean free path λ, which isn't calculated. Correlations that make electrons heavier are left out."], "values": {"plasma_frequency_eV": 3.57, "rms_fermi_velocity_1e5_m_per_s": 4.81, "resistivity_times_mean_free_path_1e-16_ohm_m2": 19.1, "lowest_plasma_frequency_eV": 2.78, "highest_plasma_frequency_eV": 4.77, "resistivity_times_mean_free_path_along_best_axis_1e-16_ohm_m2": 10.7, "resistivity_times_mean_free_path_along_worst_axis_1e-16_ohm_m2": 31.5}, "structure": {"cell": {"a": 6.999, "c": 3.493}, "sites": [["Nb", "2a", 0, 0, 0], ["Nb", "4h", 0.1746, 0.6746, 0.5], ["Al", "4g", 0.3744, 0.8744, 0]], "relaxed_in": "r²SCAN", "starting_structure": "a calculated one from the Alexandria database"}, "ground_state": {"method": "r²SCAN", "program": "dft", "energy_above_hull_meV_per_atom": 36, "magnetic_order": "none"}, "notes_on_the_results": {"notes": ["The plasma frequency is 2.78 eV in the ab plane and 4.77 along c, with a root mean square of 3.57. On their own k-mesh, these sums have 0.36 states per eV and atom at the Fermi level.", "The resistivity times λ is 31.5 × 10⁻¹⁶ Ω m² in the ab plane and 10.7 along c, with a harmonic mean of 19.1."]}, "run_times": {"this_property": ["r²SCAN single point with band energies (10 atoms, 252 k-points, bands at 60 k-points): 12 s on 4 vCPUs (AMD EPYC).", "r²SCAN single point with band energies, 2 runs (10 atoms, 252 k-points): 6 s (bands at 130 k-points) and 9 s (bands at 320 k-points) on 16 vCPUs (AMD EPYC).", "BoltzTraP2, band interpolation and Boltzmann transport, 2 runs (10 atoms, 9 bands): 3 s (60 irreducible k-points) and 3 s (130 irreducible k-points) on 4 vCPUs (AMD EPYC).", "Together these used 5.2 vCPU-minutes."]}}